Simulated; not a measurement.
{"formula": "NaSi", "space_group": "C2/c", "property": "band gap under pressure", "method": {"name": "r²SCAN, from cells of slightly less and more volume with the shape and atoms relaxed, at 0 K", "program": "dft", "known_error": "In our tests of r²SCAN on nine mostly stiff crystals without moments, the gap's dE/d ln V was on average 1.0 eV from the measured one and its dE/dP 7 meV per GPa, though a soft crystal's error per GPa can be many times that."}, "notes": ["The remaining notes are on the crystal's structure and ground state.", "The gap in r²SCAN is typically 20 to 30% too narrow, by our tests."], "caution": "Some of these results are doubtful; see the notes after them.", "values": {"gap_slope_with_pressure_meV_per_GPa": null, "gap_slope_with_log_volume_eV": null, "least_direct_gap_slope_with_log_volume_eV": null, "hydrostatic_bulk_modulus_GPa": 18.0}, "structure": {"cell": {"a": 12.094, "b": 6.429, "c": 11.061, "beta": 118.25}, "sites": [["Na", "8f", 0.1455, 0.1643, 0.1439], ["Na", "8f", 0.1348, 0.4093, 0.4563], ["Si", "8f", 0.0644, 0.3027, 0.6912], ["Si", "8f", 0.0951, 0.0444, 0.8583]], "relaxed_in": "r²SCAN", "starting_structure": "a calculated one from the Materials Project"}, "measured": ["The measured bulk modulus is 24 ± 1 GPa, from the equation of state (quoted by Courac et al., Inorganic Chemistry, 2019).", "A bulk modulus that is fitted to volumes under pressure depends on how fast the fit lets it rise with pressure, and can be off by several per cent. At room temperature it also tends to lie below its value at 0 K."], "ground_state": {"method": "r²SCAN", "program": "dft", "energy_above_hull_meV_per_atom": 0, "band_gap_eV": 1.49, "magnetic_order": "none"}, "notes_on_the_results": {"notes": ["With 2% less and more volume (steps of 0.02 in ln V), and the shape and atoms relaxed, the pressure changes by +0.41 and −0.31 GPa, which is a bulk modulus of 18.0 GPa. Each 1% of volume changes a by 0.34%, b by 0.71% and c by 0.24%, and the angles too.", "The r²SCAN gap changes by −59 meV when squeezed and by +30 meV when stretched. Those make no single slope. The squeezed side alone gives a dE/d ln V of 2.96 eV and the stretched side 1.49, and neither counts as a result.", "The least direct gap changes by −31 meV when squeezed and by −5 meV when stretched. Those make no single slope. The squeezed side alone gives a dE/d ln V of 1.53 eV and the stretched side −0.26, and neither counts as a result.", "The remaining notes are on the crystal's structure and ground state.", "The crystal's relaxation moved far from the starting structure."]}, "run_times": {"this_property": ["r²SCAN relaxation in a fixed cell, 9 runs (16 atoms, 108 k-points): from 11 s (3 steps) to 17 s (4 steps) on 16 vCPUs (AMD EPYC), summing to 2.1 min.", "r²SCAN single point with band energies, 3 runs (16 atoms, 24 k-points, bands at 51 k-points): 6 to 8 s each on 16 vCPUs (AMD EPYC), summing to 22 s.", "Together these used 39 vCPU-minutes."]}}